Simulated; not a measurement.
{"material": "amorphous Al₀.₈Ga₀.₂O₁.₂₉N₀.₁₄ on GaN", "family": "amorphous insulators on GaN and silicon carbide", "design": {"channel": "GaN", "host": "Al", "guest": "Ga", "share": 0.2, "nitrogen": 0.1}, "what": "one cell of amorphous Al₀.₈Ga₀.₂O₁.₂₉N₀.₁₄", "formula": "Al41Ga10N7O66", "method": "Quenched from the melt with the learned potential PET-MAD, which also gave the vibrations, and relaxed with its cell in r²SCAN (our DFT code). The gap with vibrations is from one snapshot, so its difference from the gap at rest is noisy. A gap is at Γ. It passes over one filled level for every 20 anions, and up to as many empty ones that are spread over fewer than ten atoms. The optical permittivity is from r²SCAN in VASP.", "check_against_measurements": {"summary": "Barriers for holes were compared with 18 photoemission values from three groups, mostly of simple oxides on GaN. A change of insulator within one group's values was 0.63 eV off, against 1.03 eV for predicting no change, but among the metal oxides alone it was hardly better than predicting no change. Barriers for electrons failed the same check (1.6 eV off, no better than no change), and oxynitrides, the interface's own dipole and the other properties are unchecked.", "properties": {"barrier for holes": {"bar": "missed, with an error in a change of 0.63 eV, where 0.5 was allowed and predicting no change gives 1.03", "least_change_taken_as_resolved": "0.65 eV"}}, "failed": {"barrier for electrons": "an error in a change of 1.63 eV, against a bar of 0.50 and 1.60 for predicting no change"}}, "known_limit": "Against 12 measured cases on GaN and SiC, ten of this method's conduction edges were within about 0.8 eV, as often high as low. MgO's was about 3 eV too low, and that of an oxide of Al and Ti 1.5 eV too high. So a change in the barrier for electrons between insulators was no better than predicting none.", "caveats": ["By our own rule, a cell is partly crystallised if its cations' strongest Bragg peak is over half a perfect crystal's. Glassy ones have 0.15 to 0.4 of it, and some lie between.", "The hybrid's gaps of these glasses can miss those of real films by about 2 eV either way. Silica's is 9.9 eV against a measured 8.9 (Afanas'ev and Stesmans, 2000), and MgO's barriers on GaN are 2.3 eV for holes and 0.1 for electrons, against a measured 1.2 and 2.8 (Supardan and colleagues, 2019)."], "quench_ps": 13.8, "partly_crystallised": false, "gap_ev": {"r2scan": 3.564, "hse06": 4.581, "dielectric_dependent_pbe0": 5.987, "dielectric_dependent_pbe0_with_vibrations": 5.642}, "cations": {"Al": {"anions_around": 4.512, "median_bond_angstrom": 1.813}, "Ga": {"anions_around": 4.6, "median_bond_angstrom": 1.94}}, "largest_force_left_ev_angstrom": 0.054, "structure_from_learned_potential": {"lattice_angstrom": [[11.127, 0.0, 0.0], [0.0, 11.127, 0.0], [0.0, 0.0, 11.127]], "sites_fractional": [["O", 0.1582, 0.6788, 0.8106], ["O", 0.5923, 0.2522, 0.2954], ["Ga", 0.7104, 0.7769, 0.5352], ["O", 0.956, 0.6888, 0.0065], ["Al", 0.596, 0.5166, 0.4914], ["O", 0.1054, 0.3669, 0.6647], ["O", 0.4786, 0.025, 0.3069], ["Al", 0.3793, 0.1451, 0.2771], ["Al", 0.0404, 0.8665, 0.3227], ["O", 0.5514, 0.7124, 0.9114], ["O", 0.0079, 0.8761, 0.5945], ["O", 0.0519, 0.7157, 0.3845], ["Al", 0.9334, 0.4271, 0.1796], ["Al", 0.031, 0.2527, 0.738], ["O", 0.8174, 0.0019, 0.7243], ["Al", 0.8366, 0.7102, 0.8927], ["O", 0.4131, 0.225, 0.1388], ["Ga", 0.2602, 0.489, 0.093], ["O", 0.5669, 0.4246, 0.1131], ["Al", 0.128, 0.5218, 0.7195], ["O", 0.1027, 0.2186, 0.4617], ["O", 0.8347, 0.1031, 0.9477], ["O", 0.3705, 0.5248, 0.9482], ["Al", 0.9569, 0.9216, 0.7339], ["O", 0.495, 0.7864, 0.343], ["O", 0.4812, 0.6983, 0.1237], ["Al", 0.833, 0.3453, 0.5601], ["O", 0.0249, 0.2374, 0.8934], ["N", 0.7915, 0.0891, 0.2039], ["N", 0.3444, 0.9098, 0.1231], ["O", 0.0422, 0.5938, 0.6043], ["Al", 0.2162, 0.0349, 0.7937], ["Al", 0.4055, 0.0652, 0.5877], ["O", 0.2575, 0.7033, 0.5329], ["O", 0.0472, 0.0838, 0.0955], ["O", 0.3774, 0.2892, 0.354], ["Al", 0.0649, 0.3744, 0.9793], ["Al", 0.4494, 0.6383, 0.2767], ["O", 0.8918, 0.8291, 0.2453], ["O", 0.2764, 0.0986, 0.5063], ["Al", 0.3628, 0.6085, 0.6065], ["O", 0.007, 0.0303, 0.3375], ["Al", 0.2571, 0.866, 0.5402], ["Ga", 0.3295, 0.2214, 0.9897], ["O", 0.6376, 0.164, 0.7331], ["O", 0.8822, 0.2516, 0.687], ["Al", 0.1973, 0.0104, 0.1232], ["O", 0.3463, 0.8162, 0.9102], ["Al", 0.2481, 0.7786, 0.162], ["O", 0.5335, 0.5106, 0.7537], ["Al", 0.5287, 0.9328, 0.4329], ["O", 0.6031, 0.6515, 0.5727], ["Al", 0.9638, 0.7274, 0.6207], ["Al", 0.6896, 0.4775, 0.7604], ["O", 0.7508, 0.8385, 0.9421], ["O", 0.7395, 0.6167, 0.8079], ["O", 0.9914, 0.2869, 0.2484], ["N", 0.5599, 0.0162, 0.9249], ["O", 0.9106, 0.3659, 0.0314], ["Al", 0.1554, 0.0712, 0.4], ["Al", 0.5744, 0.6863, 0.7484], ["O", 0.228, 0.6635, 0.0508], ["O", 0.538, 0.0984, 0.5131], ["O", 0.9185, 0.7695, 0.7707], ["O", 0.7621, 0.208, 0.508], ["Al", 0.6382, 0.7527, 0.0434], ["Ga", 0.4811, 0.8848, 0.2106], ["O", 0.7016, 0.3724, 0.8793], ["N", 0.4512, 0.2908, 0.8861], ["O", 0.6459, 0.8261, 0.6974], ["Al", 0.9945, 0.0881, 0.9492], ["Ga", 0.0567, 0.3532, 0.3891], ["O", 0.669, 0.2246, 0.0503], ["Al", 0.6142, 0.2181, 0.4506], ["Al", 0.4657, 0.355, 0.2251], ["Al", 0.4093, 0.6775, 0.978], ["N", 0.6932, 0.9094, 0.4354], ["O", 0.0513, 0.9857, 0.8455], ["O", 0.7767, 0.3884, 0.2188], ["O", 0.7331, 0.4506, 0.6126], ["Ga", 0.6933, 0.041, 0.0483], ["O", 0.0678, 0.4896, 0.8687], ["O", 0.5887, 0.5468, 0.3252], ["Al", 0.5775, 0.3406, 0.9811], ["Al", 0.3965, 0.9545, 0.9711], ["O", 0.4181, 0.525, 0.4855], ["Al", 0.409, 0.3651, 0.488], ["Al", 0.1907, 0.6424, 0.3996], ["O", 0.2185, 0.3391, 0.0158], ["O", 0.3835, 0.0773, 0.7436], ["O", 0.4124, 0.7117, 0.7126], ["Ga", 0.765, 0.9337, 0.2872], ["O", 0.9192, 0.4236, 0.4571], ["N", 0.7364, 0.6416, 0.1076], ["O", 0.2292, 0.1005, 0.2566], ["O", 0.1329, 0.4965, 0.3916], ["O", 0.3719, 0.4879, 0.2161], ["O", 0.4113, 0.9114, 0.539], ["O", 0.3596, 0.2961, 0.6158], ["O", 0.1219, 0.8699, 0.1792], ["Al", 0.8822, 0.6909, 0.1602], ["Al", 0.958, 0.585, 0.4271], ["Al", 0.7673, 0.1362, 0.6568], ["O", 0.1382, 0.1419, 0.7047], ["Al", 0.6781, 0.515, 0.1908], ["O", 0.5659, 0.3595, 0.4974], ["O", 0.289, 0.6885, 0.2858], ["O", 0.2912, 0.5062, 0.7081], ["O", 0.9189, 0.5683, 0.2618], ["N", 0.2661, 0.0652, 0.958], ["O", 0.0824, 0.4871, 0.1024], ["O", 0.2325, 0.9007, 0.699], ["Al", 0.4005, 0.4421, 0.8121], ["Al", 0.0958, 0.6289, 0.9534], ["O", 0.1752, 0.911, 0.415], ["Ga", 0.6795, 0.9326, 0.8163], ["Al", 0.5095, 0.1457, 0.8167], ["Al", 0.9575, 0.1257, 0.2224], ["Al", 0.2794, 0.7724, 0.7777], ["Al", 0.7172, 0.2409, 0.2048], ["Ga", 0.8094, 0.2679, 0.9491], ["Ga", 0.2103, 0.2403, 0.5901], ["O", 0.6395, 0.8953, 0.1422], ["O", 0.8501, 0.6832, 0.5144]]}, "structure_after_r2scan": {"lattice_angstrom": [[11.152, -0.13, 0.012], [-0.13, 10.88, 0.152], [0.012, 0.152, 11.179]], "sites_fractional": [["O", 0.1719, 0.6685, 0.8175], ["O", 0.5926, 0.2615, 0.2938], ["Ga", 0.7068, 0.7865, 0.5448], ["O", 0.96, 0.6934, 0.998], ["Al", 0.5909, 0.5217, 0.4885], ["O", 0.112, 0.3617, 0.6719], ["O", 0.4786, 0.0257, 0.3059], ["Al", 0.3755, 0.1385, 0.2665], ["Al", 0.0418, 0.8573, 0.3169], ["O", 0.5546, 0.7105, 0.9189], ["O", 0.046, 0.8715, 0.5917], ["O", 0.0566, 0.6977, 0.3874], ["Al", 0.9336, 0.4286, 0.1778], ["Al", 0.0205, 0.2524, 0.7404], ["O", 0.8477, 0.0096, 0.7022], ["Al", 0.8418, 0.7195, 0.8837], ["O", 0.4182, 0.2213, 0.131], ["Ga", 0.2629, 0.4849, 0.0944], ["O", 0.5705, 0.4281, 0.1053], ["Al", 0.1396, 0.5205, 0.7247], ["O", 0.0909, 0.2117, 0.4606], ["O", 0.8238, 0.0907, 0.946], ["O", 0.3722, 0.5229, 0.9501], ["Al", 0.9805, 0.9273, 0.7243], ["O", 0.4926, 0.7851, 0.3528], ["O", 0.4808, 0.7019, 0.1332], ["Al", 0.8329, 0.3564, 0.5492], ["O", 0.0061, 0.2315, 0.8944], ["N", 0.7922, 0.0935, 0.2066], ["N", 0.3415, 0.9128, 0.1325], ["O", 0.0469, 0.5879, 0.6163], ["Al", 0.2149, 0.0342, 0.8032], ["Al", 0.3898, 0.0795, 0.5852], ["O", 0.2552, 0.7103, 0.5447], ["O", 0.041, 0.0831, 0.0961], ["O", 0.3757, 0.2812, 0.3428], ["Al", 0.0634, 0.3665, 0.9828], ["Al", 0.4454, 0.6346, 0.2916], ["O", 0.889, 0.8237, 0.2518], ["O", 0.2413, 0.0672, 0.5267], ["Al", 0.3759, 0.6248, 0.6022], ["O", 0.0009, 0.023, 0.3357], ["Al", 0.232, 0.8821, 0.5481], ["Ga", 0.3331, 0.2223, 0.9859], ["O", 0.6474, 0.1205, 0.7373], ["O", 0.8777, 0.2632, 0.6764], ["Al", 0.1925, 0.0089, 0.1219], ["O", 0.352, 0.8151, 0.9181], ["Al", 0.2469, 0.7737, 0.1691], ["O", 0.5435, 0.5134, 0.761], ["Al", 0.5199, 0.9375, 0.4405], ["O", 0.5959, 0.6556, 0.5748], ["Al", 0.9758, 0.7242, 0.6173], ["Al", 0.6968, 0.4805, 0.7508], ["O", 0.7551, 0.8457, 0.9359], ["O", 0.7446, 0.6205, 0.8038], ["O", 0.9973, 0.2933, 0.2524], ["N", 0.553, 0.0172, 0.9341], ["O", 0.91, 0.3585, 0.0371], ["Al", 0.1464, 0.0642, 0.3966], ["Al", 0.579, 0.6896, 0.7594], ["O", 0.233, 0.6599, 0.056], ["O", 0.5275, 0.1044, 0.5137], ["O", 0.9244, 0.7748, 0.7585], ["O", 0.7489, 0.2221, 0.5028], ["Al", 0.6431, 0.759, 0.0424], ["Ga", 0.4815, 0.8796, 0.2151], ["O", 0.7092, 0.3647, 0.866], ["N", 0.4578, 0.2916, 0.8801], ["O", 0.6521, 0.8331, 0.7036], ["Al", 0.983, 0.0734, 0.9527], ["Ga", 0.0694, 0.3597, 0.3903], ["O", 0.6728, 0.2281, 0.0508], ["Al", 0.5968, 0.2322, 0.4503], ["Al", 0.4692, 0.3517, 0.2184], ["Al", 0.4122, 0.6768, 0.9884], ["N", 0.6886, 0.9191, 0.4409], ["O", 0.0513, 0.972, 0.8598], ["O", 0.7784, 0.3939, 0.2207], ["O", 0.7287, 0.4591, 0.5975], ["Ga", 0.6862, 0.0434, 0.0521], ["O", 0.0676, 0.4815, 0.8696], ["O", 0.5951, 0.5495, 0.3241], ["Al", 0.5849, 0.3437, 0.975], ["Al", 0.3949, 0.9555, 0.9803], ["O", 0.414, 0.5467, 0.4683], ["Al", 0.3733, 0.38, 0.4665], ["Al", 0.1977, 0.6318, 0.4182], ["O", 0.2163, 0.3326, 0.0192], ["O", 0.3781, 0.086, 0.7439], ["O", 0.4206, 0.7149, 0.7207], ["Ga", 0.7655, 0.9369, 0.2943], ["O", 0.9302, 0.4373, 0.45], ["N", 0.7402, 0.6455, 0.1021], ["O", 0.222, 0.1015, 0.2544], ["O", 0.1972, 0.463, 0.4203], ["O", 0.3762, 0.4842, 0.2149], ["O", 0.399, 0.9176, 0.5427], ["O", 0.3456, 0.2714, 0.5833], ["O", 0.1155, 0.86, 0.1709], ["Al", 0.8849, 0.6986, 0.1477], ["Al", 0.9292, 0.601, 0.4097], ["Al", 0.7725, 0.1338, 0.6416], ["O", 0.1191, 0.1316, 0.7137], ["Al", 0.6775, 0.5193, 0.1883], ["O", 0.538, 0.3686, 0.4981], ["O", 0.2848, 0.6805, 0.2929], ["O", 0.3054, 0.5019, 0.6999], ["O", 0.9229, 0.5744, 0.2508], ["N", 0.264, 0.0648, 0.962], ["O", 0.0824, 0.4875, 0.0986], ["O", 0.2329, 0.9016, 0.7155], ["Al", 0.4072, 0.4485, 0.8142], ["Al", 0.0986, 0.6219, 0.9573], ["O", 0.1759, 0.9009, 0.3975], ["Ga", 0.683, 0.952, 0.814], ["Al", 0.5095, 0.1399, 0.816], ["Al", 0.9575, 0.1291, 0.2238], ["Al", 0.2891, 0.7722, 0.7842], ["Al", 0.7178, 0.2438, 0.2063], ["Ga", 0.8149, 0.2627, 0.9452], ["Ga", 0.1908, 0.2296, 0.592], ["O", 0.6415, 0.8958, 0.1452], ["O", 0.8514, 0.6953, 0.5137]]}, "run_times": ["r²SCAN and HSE06 on the channel's crystal in our DFT code (4 atoms): 11 s on 16 vCPUs (Intel Xeon).", "melt, quench and vibrations of the glass with PET-MAD, 6 runs (124 atoms): 2,200 to 2,322 s each on 4 vCPUs (AMD EPYC).", "r²SCAN relaxation of the glass in our DFT code, 6 runs (124 atoms): 117 to 654 s each on 16 vCPUs (AMD EPYC, Intel Xeon).", "levels of the glass in our DFT code, once with HSE06 and twice with dielectric-dependent PBE0, 6 runs (124 atoms): 199 to 460 s each on 16 vCPUs (AMD EPYC, Intel Xeon).", "melt and quench of the insulator on the channel with PET-MAD, 10 runs (310 atoms): 1,285 to 2,459 s each on 16 vCPUs (AMD EPYC).", "r²SCAN relaxation of the stack in our DFT code, 10 runs (400 atoms): 300 to 964 s each on 16 vCPUs (AMD EPYC, Intel Xeon)."]}